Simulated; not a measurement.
{"formula": "SrAuZn3", "space_group": "I4mm", "property": "optical response and colour of a metal", "method": {"name": "r²SCAN", "program": "dft", "known_error": "In our tests on 21 metals, its reflectance near 633 nm missed the measured one by 4 percentage points in the median, but by 19 to 28 in copper, TiN and AuAl₂, and in an earlier test by 38 in VN."}, "notes": ["The spectrum is that of independent particles, without local fields or spin–orbit coupling. The free electrons' damping isn't calculated, but taken as 0.1 eV. The transitions between bands are smeared by 0.1 eV, and their lifetimes, which would smooth peaks and dips, are left out.", "A reflectance is a flat surface's at normal incidence, and the colour is that of its mirror reflection in daylight. They and ε are means over polarisations. The film is free-standing and has that mean ε, and the sunlight is AM1.5G. The sphere is far smaller than the wavelength, and a value for a range is a mean over photon energy.", "r²SCAN puts the filled d bands of Au too high, so any transitions from them begin too low, in a true metal by some tenths of an eV.", "The lowest plasmon is taken as the first energy at which ε₁ rises through zero with an ε₂ under 2, or under 5 if that zero is sharp. The strongest peak of energy loss can lie far higher. Over 8 eV ε₁ often grazes zero, so the plasmon can be many eV wide, and another zero could have counted. Its energy hasn't been tested against measurement."], "values": {"unscreened_plasma_energy_of_free_electrons_eV": 5.79, "least_unscreened_plasma_energy_over_polarisations_eV": 4.7, "polarisation_of_plasmon_and_onset": "across c", "lowest_plasmon_eV": 10.2, "interband_onset_eV": null, "reflectance_percent": {"450 nm": 68, "550 nm": 73, "633 nm": 77, "650 nm": 78}, "permittivity_at_633_nm": {"ε1": -18, "ε2": 14}, "interband_ε2": {"0.5 eV": 58, "0.75 eV": 36, "1 eV": 41, "1.25 eV": 38, "1.5 eV": 24, "2 eV": 13, "3 eV": 5.2, "5 eV": 4.5}, "plasmonic_quality_−ε1/ε2_at_633_nm": 1.3, "colour_CIELAB": {"L*": 89, "a*": 0, "b*": 4, "C*": 4}, "sunlight_absorbed_by_an_opaque_piece_percent": 25, "daylight_through_a_10_nm_film_percent": 30, "width_of_hyperbolic_range_eV": 0.0, "absorption_of_a_small_sphere_in_water_um2_per_um3": {"400 to 700 nm": 22, "700 to 1350 nm": 3.4}, "mean_interband_ε2_from_800_to_2500_nm": 37}, "structure": {"cell": {"a": 4.332, "c": 10.983}, "sites": [["Sr", "2a", 0, 0, 0], ["Au", "2a", 0, 0, 0.3855], ["Zn", "2a", 0, 0, 0.6227], ["Zn", "4b", 0, 0.5, 0.2479]], "relaxed_in": "r²SCAN", "starting_structure": "a calculated one from the Alexandria database"}, "ground_state": {"method": "r²SCAN", "program": "dft", "energy_above_hull_meV_per_atom": 33, "magnetic_order": "none"}, "notes_on_the_results": {"notes": ["The free electrons' plasma energy is 5.79 eV (6.3 across c and 4.7 along c). The plasmon is given for light polarised across c, where the crystal conducts best. With the transitions between bands, the lowest plasmon lies at 10.20 eV, where that polarisation's ε₁ rises through zero and ε₂, with the free electrons' part, is 1.1.", "For light polarised across c, the ε₂ of the transitions between bands is already over 1 at 0.3 eV, the lowest energy that is looked at, so no onset is given. A clear window, in which it stays under 1 just above the plasmon, is looked for only where the plasmon lies under 5 eV.", "The absorption of a small sphere of it in water has no strong, clear peak between 0.5 and 5 eV, but rises to 96 μm² per μm³ by 5 eV. The sphere's plasmon needs ε₁ near −3.5 and a small ε₂.", "From 0.83 eV to 0.99 eV, ε₁ is negative for one polarisation and positive for another. But to count as hyperbolic it has to be larger in size than ε₂ in both, and no such range is 0.05 eV wide. Within that stretch it comes nearest at 0.92 eV, where ε is −40 + 34i across c and 6.3 + 59i along c."]}, "run_times": {"this_property": ["r²SCAN single point with independent-particle optics (5 atoms, 576 k-points, 71 bands, k·p interpolation between the k-points): 80 s on 4 vCPUs (AMD EPYC)."]}}